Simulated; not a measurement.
{"formula": "Na4RuH6", "space_group": "R-3c", "property": "refractive index and optical absorption", "method": {"name": "r²SCAN by independent particles, moved to HSE06's gap, without excitons, local fields, phonons or spin–orbit coupling", "program": "dft", "known_error": "In our tests on 54 crystals with direct gaps over 1.2 eV, it missed the refractive index measured below the gap by 3% on average, while Abbe numbers were about a quarter too high, and absorption near the edge was often only half the measured."}, "notes": ["If this gap lies between the filled and the empty d levels of Ru, excitations within that shell can absorb light far below it.", "The onsets share the error of HSE06's gap. In our tests on 13 compounds of Ru, Rh or Os without moments, to which it gave under 2.3 eV, HSE06's gap was always wider than the measured one, by 0.35 eV on average.", "The remaining notes are on the crystal's structure and ground state.", "The gap in r²SCAN is typically 20 to 30% too narrow, by our tests."], "caution": "Some of these results are doubtful; see the notes after them.", "values": {"refractive_index_at_long_wavelengths": 1.84, "electronic_permittivity": 3.4, "refractive_index_at_589_nm": 1.9, "refractive_index_at_589_nm_by_polarisation": {"across c": 1.9, "along c": 1.91}, "birefringence_at_long_wavelengths": 0.013, "birefringence_at_589_nm": 0.015, "abbe_number": 20, "onset_of_direct_absorption_at_1_per_μm_eV": 3.79, "onset_above_band_gap_eV": 0.37, "onset_of_direct_absorption_at_10_per_μm_eV": 4.87, "direct_absorption_at_589_nm_per_μm": 0, "efficiency_of_an_ideal_solar_cell_0.5_μm_thick_by_direct_absorption_percent": 0.4}, "structure": {"cell": {"a": 9.044, "c": 11.267}, "sites": [["Na", "6a", 0, 0, 0.25], ["Na", "18e", 0.3803, 0, 0.25], ["Ru", "6b", 0, 0, 0], ["H", "36f", 0.0307, 0.1705, 0.4115]], "relaxed_in": "r²SCAN", "starting_structure": "a calculated one from the Materials Project"}, "ground_state": {"method": "r²SCAN", "program": "dft", "energy_above_hull_meV_per_atom": 0, "magnetic_order": "none"}, "notes_on_the_results": {"notes": ["Every transition is moved up by 1.02 eV, which makes the least direct gap 3.45 eV, as in HSE06. The band gap in HSE06 is 3.42 eV, and without phonons nothing is absorbed between the two.", "The transition across r²SCAN's least direct gap, at Γ, is forbidden or nearly so: its Kane energy 2|p|²/m is under 0.01 eV. The first transition at that point whose mean Kane energy is 1 eV or more lies 1.65 eV higher.", "Direct absorption that is under 1 per μm, but can still matter in a thick piece, begins at the least direct gap of 3.45 eV.", "The polarisations' onsets lie close together: their spread, from where one reaches 1 per μm to where all do, is 0.01 eV.", "Up to 10 eV, the mean ε₂, smoothed, has peaks of 0.84 at 4.3 eV and 8.5 at 6.1 eV.", "Spin–orbit coupling, which is left out, narrows the band gap by 0.07 eV, and may move the onsets by as much."]}, "run_times": {"this_property": ["HSE06 single point (22 atoms, 32 k-points): 13 s on 16 vCPUs (AMD EPYC).", "r²SCAN single point with independent-particle optics, 2 runs (22 atoms, 54 k-points): 11 s (1 k-point for the optics, 41 empty bands) and 9.2 min (71 empty bands) on 4 vCPUs (AMD EPYC).", "Together these used 41 vCPU-minutes."]}}